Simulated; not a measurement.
{"formula": "Sn2P2S6", "space_group": "Pc", "property": "Seebeck coefficient against doping and temperature", "of": {"carriers": "holes"}, "method": {"name": "Boltzmann equation at a constant relaxation time, on HSE06's bands with spin–orbit coupling, as our own script fitted them to its levels and r²SCAN's", "program": "The DFT code and BoltzTraP2 26.3.1", "known_error": "In our only tests with gaps over 1 eV in r²SCAN, on three oxides and TiCoSb, whose gaps reach 2.2 eV, it fell short of all 14 measured coefficients, typically by a third. Our checks add no k-points between the lines that a note describes, so a value can occasionally be off by several times what they show, above all where many bands cross near an edge, as in a supercell."}, "notes": ["Each mass is that of one parabolic band with as many holes and the same conductivity or Seebeck coefficient.", "The values without an axis are for grains of all orientations side by side. In so low a symmetry the axes are the conductivity's principal ones, which are found anew at each doping and temperature.", "While one sign of carrier conducts, the coefficient depends on how the relaxation time changes with energy, and not on its length. The second set of values has scattering in proportion to the density of states, which in doped crystals missed measurements by more, nearly always falling short, and sometimes had the wrong sign.", "The highest power factor is sought among the dopings of 10¹⁷ to 10²¹ per cm³ that give the coefficient the carriers' own sign, and leave the Fermi level within 0.5 eV of the gap.", "Doping only moves the Fermi level in the static crystal's bands, which is crude at 10²¹ per cm³. Phonon drag and polarons are left out, and whether the crystal can be so doped or so heated isn't calculated.", "The remaining notes are on the crystal's structure and ground state.", "The gap in r²SCAN is typically 20 to 30% too narrow, by our tests."], "caution": "The crystal's structure or ground state is in some doubt; see the notes after the results.", "structure": {"cell": {"a": 6.601, "b": 7.577, "c": 11.885, "beta": 123.88}, "sites": [["Sn", "2a", 0, 0.1042, 0], ["Sn", "2a", 0.4599, 0.3623, 0.5175], ["P", "2a", 0.08, 0.3628, 0.6414], ["P", "2a", 0.3289, 0.1435, 0.7708], ["S", "2a", 0.101, 0.0527, 0.2494], ["S", "2a", 0.3121, 0.4507, 0.1524], ["S", "2a", 0.4889, 0.0681, 0.6723], ["S", "2a", 0.5569, 0.2309, 0.9612], ["S", "2a", 0.8575, 0.2513, 0.4562], ["S", "2a", 0.905, 0.4525, 0.726]], "relaxed_in": "r²SCAN", "starting_structure": "a measured one from the Crystallography Open Database"}, "values": {"net_doping_per_cm3": [1e+18, 1e+19, 1e+20, 1e+21], "seebeck_coefficient_microvolt_per_K": {"300 K": [632, 434, 241, 86], "600 K": [716, 518, 321, 133], "900 K": [750, 552, 353, 156]}, "seebeck_coefficient_with_scattering_by_density_of_states_microvolt_per_K": {"300 K": [576, 379, 187, 59], "600 K": [674, 476, 281, 112], "900 K": [723, 524, 327, 140]}, "seebeck_coefficient_by_axis_microvolt_per_K": {"best conducting": {"300 K": [630, 432, 239, 81], "600 K": [708, 509, 312, 122], "900 K": [738, 540, 341, 142]}, "second": {"300 K": [609, 411, 218, 116], "600 K": [713, 515, 320, 159], "900 K": [765, 567, 370, 178]}, "third": {"300 K": [694, 496, 302, 80], "600 K": [758, 560, 361, 151], "900 K": [779, 580, 381, 181]}}, "conductivity_over_relaxation_time_1e18_per_ohm_m_s": {"300 K": [0.025, 0.24, 2.4, 18], "600 K": [0.019, 0.19, 1.8, 16], "900 K": [0.016, 0.15, 1.5, 14]}, "conductivity_over_relaxation_time_by_axis_1e18_per_ohm_m_s": {"best conducting": {"300 K": [0.052, 0.52, 5.0, 37], "600 K": [0.038, 0.38, 3.8, 31], "900 K": [0.03, 0.3, 3.0, 25]}, "second": {"300 K": [0.015, 0.14, 1.3, 8.5], "600 K": [0.0098, 0.098, 0.95, 8.4], "900 K": [0.0084, 0.083, 0.82, 7.7]}, "third": {"300 K": [0.0069, 0.069, 0.72, 7.9], "600 K": [0.0082, 0.082, 0.82, 7.9], "900 K": [0.008, 0.08, 0.79, 7.6]}}, "fermi_level_below_the_valence_band_top_eV": {"300 K": [-0.13, -0.07, 0.0, 0.1], "600 K": [-0.32, -0.2, -0.07, 0.07], "900 K": [-0.52, -0.34, -0.16, 0.04]}, "conductivity_mass_in_electron_masses": {"300 K": [1.1, 1.1, 1.2, 1.6], "600 K": [1.5, 1.5, 1.5, 1.8], "900 K": [1.8, 1.8, 1.8, 2.1]}, "seebeck_mass_in_electron_masses": {"300 K": [2.9, 2.9, 2.9, 3.0], "600 K": [2.8, 2.8, 2.8, 2.6], "900 K": [2.4, 2.4, 2.4, 2.2]}, "highest_power_factor_over_relaxation_time_1e10_W_per_m_K2_s": {"300 K": 17, "600 K": 30, "900 K": 34}, "doping_at_that_power_factor_per_cm3": {"300 K": 3e+20, "600 K": 6e+20, "900 K": 7e+20}, "seebeck_coefficient_at_that_power_factor_microvolt_per_K": {"300 K": 155, "600 K": 176, "900 K": 189}, "gap_of_these_bands_eV": 2.77}, "ground_state": {"method": "r²SCAN", "program": "dft", "energy_above_hull_meV_per_atom": 0, "magnetic_order": "none"}, "notes_on_the_results": {"notes": ["The bands are r²SCAN's, corrected by a fit to HSE06's own levels at 35 k-points. Near the edges the fit misses a point that is left out of it by about 3 meV, on average.", "The bands have a gap of 2.77 eV, against a gap of 2.34 eV in r²SCAN with spin–orbit coupling.", "Within 0.3 eV of their top, the valence bands have maxima at a point near k = (0.17, 0.33, −0.22) (2 valleys), at the zone-boundary point k = (0.5, 0, −1) (one valley, 0.06 eV lower) and at the zone-boundary point k = (0.5, 0, −0.5) (one valley, in one spin–orbit branch, 0.14 eV lower). Here k is in the reciprocal axes of the conventional cell. Valleys with a barrier of under 15 meV between them count as one. Where the coupling parts the spins, a valley that is named for a point may lie beside it. Where two bands cross, the interpolation can make the crossing look like a valley.", "The sums count the calculated bands' states within 1.2 eV of the band edges, with BoltzTraP2's limit on the Fermi function's argument (fd._FD_XMAX) set to 60. For the second set, our script finds the mean squared velocity at each energy in bins of 0.005 meV, on up to eight randomly shifted k-meshes.", "BoltzTraP2 interpolated the bands from 1,983 k-points that symmetry leaves distinct, and misses further points near the edges by about 1 meV. The crystal's lattice planes lie up to 9.9 Å apart, so each k-point near a band edge was put on a line of 16 across the zone, at right angles to those planes. As a check, the sums were repeated with lines of half as many, and with a Fourier series that is smoother from one line to the next, each time with other random shifts. That changes the given tables of Seebeck coefficients and conductivities by 1% or less, with a coefficient's size taken as at least 86 μV/K and at most 500.", "The remaining notes are on the crystal's structure and ground state.", "Its volume ends 8% larger than in the measured structure from which it began, which is beyond the usual error."]}, "run_times": {"this_property": ["r²SCAN+SOC single point with band energies, 26 runs (20 atoms, 24 k-points): from 29 s (bands at 5 k-points) to 6.7 min (bands at 92 k-points) on 16 vCPUs, summing to 84 min.", "Gaussian-process model of a hybrid's correction to the bands, 3 runs: 4 to 6 s each on 4 vCPUs (Intel Xeon), summing to 16 s.", "HSE06+SOC single point with band energies, 2 runs (20 atoms, 8 k-points, light settings): 5.8 min (bands at 12 k-points) and 6.2 min (bands at 18 k-points) on 32 vCPUs (AMD EPYC).", "BoltzTraP2, band interpolation and Boltzmann transport, 3 runs (20 atoms, 30 bands): from 25 s (994 irreducible k-points) to 51 s (1,983 irreducible k-points) on 4 vCPUs (AMD EPYC), summing to 2.0 min.", "BoltzTraP2, band interpolation and search for valleys (20 atoms, 30 bands, 420 irreducible k-points): 4 s on 4 vCPUs (AMD EPYC).", "Together these used 29 vCPU-hours."]}}